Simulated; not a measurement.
{"formula": "Ta3Sb", "space_group": "P4/mmm", "property": "relaxed structure and formation energy", "method": {"name": "r²SCAN", "program": "our DFT code", "known_error": "On compounds other than oxides and halides in our tests, it missed measured formation enthalpies by 0.06 eV per atom and volumes by 1.6% on average. Its competing phases and elements may have used any of our builds. Put on one zero, their energies agreed within 0.13 meV per atom in nine of ten, but about one magnetic run in fifty ended in another state."}, "notes": ["A learned potential took the relaxation's first steps, and DFT finished it. No distortion of lower symmetry was looked for, except any that an order of spins or orbitals brings, so the crystal may be unstable against one.", "The values with spin–orbit coupling rest on a further run, with no atom moved. All the others leave it out. In our tests on six compounds, our DFT code and VASP differed by 0.01 eV per atom on average in the coupling's effect on the formation energy.", "The hull is built from a list of measured and predicted phases of these elements, in the same method. Most of those were relaxed by a learned potential and then loosely by DFT, which in a few left the potential's cell as it was.", "In our tests the cohesive energies of 22 transition metals missed by 0.4 eV per atom on average, and a compound carries its elements' errors in proportion.", "The states at the Fermi level are averaged over about 0.1 eV.", "A label such as Ta1 counts that element's sites, in the structure's order.", "The formation energy is relative to bcc Ta and rhombohedral Sb."], "structure": {"cell": {"a": 3.543, "c": 5.968}, "sites": [["Ta", "1a", 0, 0, 0], ["Ta", "2h", 0.5, 0.5, 0.2444], ["Sb", "1b", 0, 0, 0.5]], "relaxed_in": "r²SCAN", "before_relaxation": {"source": "a calculated one from the Alexandria database", "space_group": "P4/mmm", "cell": {"a": 3.549, "c": 6.036}, "sites": [["Ta", "1a", 0, 0, 0], ["Ta", "2h", 0.5, 0.5, 0.2429], ["Sb", "1b", 0, 0, 0.5]]}}, "values": {"formation_energy_eV_per_atom": -0.063, "energy_above_hull_meV_per_atom": 101, "cohesive_energy_eV_per_atom": 6.67, "band_gap_eV": 0.0, "states_at_fermi_level_per_eV_per_atom": 0.51, "unenhanced_sommerfeld_coefficient_mJ_per_K2_per_mol_of_atoms": 1.2, "density_g_per_cm3": 14.74, "volume_Å3_per_atom": 18.72, "magnetic_order": "none", "formation_energy_with_spin_orbit_eV_per_atom": -0.078, "band_gap_with_spin_orbit_eV": 0.0, "states_at_fermi_level_with_spin_orbit_per_eV_per_atom": 0.43, "dimensions_of_bonding": 3, "is_polar": false, "nearest_neighbours_Å": {"Ta–Ta": 2.9, "Ta–Sb": 2.93}, "neighbours": {"Ta1": "12 Ta (8 at 2.90 and 4 at 3.54 Å) and 2 Sb at 2.98 Å", "Ta2": "10 Ta (6 at 2.90 to 3.05 and 4 at 3.54 Å) and 4 Sb at 2.93 Å", "Sb": "10 Ta (8 at 2.93 and 2 at 2.98 Å)"}, "shortest_distances_of_other_pairs_Å": {"Sb–Sb": 3.54}, "lowest_mixture_of_other_formulas": [{"formula": "Ta7Sb", "space_group": "F4_132", "share_of_atoms": 0.609, "formation_energy_eV_per_atom": -0.125, "structure_is_from": "our own calculations"}, {"formula": "Ta5Sb4", "space_group": "I4/m", "share_of_atoms": 0.391, "formation_energy_eV_per_atom": -0.208, "structure_is_from": "the Materials Project"}], "energy_above_that_mixture_meV_per_atom": 94}, "measured": ["Measured on Ta3Sb (Pm-3n): Sommerfeld coefficient 1.07 mJ/(K² mol of atoms) (in a somewhat non-stoichiometric sample, from the heat capacity, on a sintered polycrystal).", "Measured on SbTa3 (A15, Pm-3n): band gap 0 eV (a metal, no gap).", "Measured on Ta3Sb (Pm-3n): band gap 0 eV (a metal, no gap).", "Measured on Ta3Sb (Pm-3n): volume 18.24 Å³/atom (diffraction)."], "notes_on_the_results": {"notes": ["The crystal lies 101 meV per atom above another structure of this formula, a measured one (COD 1538657) in space group Pm-3n. That structure has a formation energy of −0.164 eV per atom and 18.3 Å³ per atom, and is listed with 8 atoms in its primitive cell. On its own mesh of k-points, that structure's gap is zero in r²SCAN.", "No lower state came from starting with parallel spins."]}, "run_times": {"relaxation_and_ground_state": ["The learned potential PET-MAD, first guess at the structure, which DFT may not use (4 atoms): 10 s on 4 vCPUs (AMD EPYC).", "Our DFT code, r²SCAN single point, 4 runs (4 atoms): from 6 s (128 k-points, spin-polarised) to 10 s (392 k-points, spin-polarised, light settings) on 4 vCPUs (Intel Xeon), summing to 31 s.", "Our DFT code, r²SCAN relaxation (4 atoms, 512 k-points, 6 steps): 11 s on 4 vCPUs (Intel Xeon).", "Our DFT code, r²SCAN relaxation (4 atoms, 2,704 k-points, 5 steps): 18 s on 16 vCPUs (Intel Xeon).", "Our DFT code, r²SCAN single point with band energies (4 atoms, 576 k-points, bands at 270 k-points): 17 s on 4 vCPUs (Intel Xeon).", "Our DFT code, r²SCAN single point with density of states (4 atoms, 2,000 k-points): 17 s on 4 vCPUs (Intel Xeon).", "Our DFT code, r²SCAN+SOC single point with density of states (4 atoms, 2,000 k-points): 18 s on 16 vCPUs (Intel Xeon).", "Together these used 15 vCPU-minutes."]}}